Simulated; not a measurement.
{"formula": "C3H9N9O", "space_group": "P2_1", "property": "Bader charges", "method": {"name": "r²SCAN+rVV10, with Bader's analysis of the density", "program": "our DFT code", "known_error": "In our tests on over 100 crystals, our DFT code's and VASP's mean charges of an element differed by 0.01 e in the median, and by about 0.3 e at most, in perchlorates, where our DFT code's match a calculation with all the electrons."}, "notes": ["Sites are numbered by element in the order of the structure's list, and are given only where an element's atoms differ by 0.05 e or more.", "A Bader charge is not an oxidation state: in a salt it's usually smaller, and in an alloy it also counts how the atoms share the space.", "Our own script averages the atoms' charges, and gives any maximum of the density on a bond between two like atoms of a non-metal or metalloid to those atoms.", "The remaining notes are on the crystal's structure and ground state.", "In a crystal of molecules, the gap in r²SCAN+rVV10 was typically 35 to 45% narrower than by G₀W₀ in our tests."], "values": {"mean_charges_e": {"C": 1.81, "H": 0.5, "O": -1.27, "N": -0.96}, "charges_of_unlike_sites_e": {"C1": 1.84, "C2": 2.01, "C3": 1.56, "H1": 0.52, "H2": 0.51, "H3": 0.53, "H4": 0.5, "H5": 0.48, "H6": 0.52, "H7": 0.45, "H8": 0.49, "H9": 0.48, "N1": -1.35, "N2": -1.31, "N3": -0.76, "N4": -0.21, "N5": -1.35, "N6": -1.32, "N7": -0.2, "N8": -1.31, "N9": -0.8}, "mean_basin_volumes_Å3": {"C": 4.5, "H": 2.8, "O": 16.6, "N": 14.4}}, "structure": {"cell": {"a": 7.231, "b": 4.614, "c": 11.276, "beta": 101.1}, "sites": [["C", "2a", 0.0929, 0, 0.2024], ["C", "2a", 0.2326, 0.4948, 0.9091], ["C", "2a", 0.2724, 0.6168, 0.5705], ["H", "2a", 0.0336, 0.3322, 0.0858], ["H", "2a", 0.1166, 0.3334, 0.4543], ["H", "2a", 0.1127, 0.2068, 0.7748], ["H", "2a", 0.1925, 0.6971, 0.3342], ["H", "2a", 0.265, 0.3294, 0.1722], ["H", "2a", 0.3492, -0.0273, 0.3125], ["H", "2a", 0.3595, 0.3127, 0.4636], ["H", "2a", 0.412, 0.2093, 0.8449], ["H", "2a", 0.485, 0.933, 0.0382], ["O", "2a", 0.2151, 0.6983, 0.9774], ["N", "2a", 0.0812, 0.3793, 0.8275], ["N", "2a", 0.1345, 0.2427, 0.1501], ["N", "2a", 0.1329, 0.7655, 0.6047], ["N", "2a", 0.2189, 0.9334, 0.6958], ["N", "2a", 0.221, 0.8707, 0.2842], ["N", "2a", 0.2465, 0.4328, 0.4743], ["N", "2a", 0.4003, 0.8906, 0.7159], ["N", "2a", 0.3958, 0.3555, 0.9095], ["N", "2a", 0.4399, 0.6892, 0.6378]], "relaxed_in": "r²SCAN+rVV10", "starting_structure": "a calculated one from the Materials Cloud three-dimensional crystals database, as copied in the data set Massive Atomic Diversity"}, "ground_state": {"method": "r²SCAN+rVV10", "program": "our DFT code", "energy_above_hull_meV_per_atom": 94, "magnetic_order": "none"}, "run_times": {"this_property": ["Our DFT code, r²SCAN+rVV10 single point with Bader charges (44 atoms, 100 k-points): 27 s on 16 vCPUs (AMD EPYC)."]}}